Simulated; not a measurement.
{"formula": "KNa2SnF8", "space_group": "P2/m", "property": "magnetic ground state among collinear orders", "method": {"name": "r²SCAN", "program": "dft", "known_error": "On insulators without a U in our tests, it told rightly whether a magnet has a net moment or is an antiferromagnet in 124 of 135, missed measured ordered moments by 0.4 μB on average, and gave an order to 9 of 22 that really have none. Its competing phases and elements may have used any of our builds. Put on one zero, their energies agreed within 0.13 meV per atom in nine of ten, but about one magnetic run in fifty ended in another state."}, "notes": ["The moments are spins alone, and a site's is that within a sphere whose radius is about 0.4 of its atom's shortest bond.", "A label such as F1 counts that element's sites, in the structure's order.", "The values with spin–orbit coupling rest on a further run, with no atom moved and the spins started along c. All the others leave it out.", "Where the moments lie on non-metals, the gap in r²SCAN can be far narrower than a hybrid functional's."], "caution": "Some of these results are doubtful; see the notes after them.", "values": {"magnetic_order": "antiferromagnetic", "kind_of_order_is_decided_in_this_method": true, "net_moment_μB_per_formula_unit": 0.0, "site_moments_μB": {"F1": [0.48, -0.48]}, "with_spin_orbit": {"sizes_of_spin_moments_μB": {"F": {"from": 0.0, "to": 0.48}}}, "without_it_on_the_same_k_points": {"sizes_of_spin_moments_μB": {"F": {"from": 0.0, "to": 0.48}}}, "list_of_orders": [{"order": "the ground state's order (spins opposed in all of the F1–F1 pairs at 3.13 Å, none at 4.89 Å and none at 7.55 Å)", "energy_meV_per_magnetic_atom": -1.6}, {"order": "spins opposed in all of the F1–F1 pairs at 3.13 Å, none at 4.89 Å and all at 7.55 Å", "energy_meV_per_magnetic_atom": -1.6}, {"order": "spins opposed in all of the F1–F1 pairs at 3.13 Å, all at 4.89 Å and none at 7.55 Å", "energy_meV_per_magnetic_atom": -1.5}, {"order": "spins opposed in all of the F1–F1 pairs at 3.13 Å, all at 4.89 Å and all at 7.55 Å", "energy_meV_per_magnetic_atom": -1.5}, {"order": "parallel spins", "energy_meV_per_magnetic_atom": 0}]}, "structure": {"cell": {"a": 4.98, "b": 7.55, "c": 4.988, "beta": 90.88}, "sites": [["K", "1a", 0, 0, 0], ["Na", "2l", 0.5, 0.2781, 0.5], ["Sn", "1b", 0, 0.5, 0], ["F", "2m", 0.3089, 0, 0.4485], ["F", "2n", 0.2487, 0.5, 0.3125], ["F", "4o", 0.2144, 0.3079, 0.8408]], "relaxed_in": "r²SCAN", "starting_structure": "a calculated one from the Alexandria database"}, "ground_state": {"method": "r²SCAN", "program": "dft", "energy_above_hull_meV_per_atom": 21}, "notes_on_the_results": {"notes": ["By their coarse meshes of k-points, the list's energies can be several meV off.", "Spins are parallel out to 1.96 Å, and opposed in all of the F1–F1 pairs at 3.13 Å. The spins form alternating (1 0 −2) layers, 2.2 Å apart.", "This is the lowest state found from 17 collinear starts. The list's distances and energies, per magnetic atom, are from rougher runs with fewer k-points, on the structure relaxed from parallel spins. With the full k-points, and relaxed only where that promised a gain, this state lies 1.6 meV per magnetic atom below parallel spins. Relaxing this order promised next to no gain, so its structure is the one to which the parallel start relaxed. The list leaves out further states, from −0.1 up. The atoms that count as magnetic here are 1/4 of the F."]}}